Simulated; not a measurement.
{"formula": "TiNi2Rh", "space_group": "P4/mmm", "property": "optical response and colour of a metal", "method": {"name": "r²SCAN", "program": "dft", "known_error": "In our tests on 21 metals, its reflectance near 633 nm missed the measured one by 4 percentage points in the median, but by 19 to 28 in copper, TiN and AuAl₂, and in an earlier test by 38 in VN."}, "notes": ["The spectrum is that of independent particles, without local fields or spin–orbit coupling. The free electrons' damping isn't calculated, but taken as 0.1 eV. The transitions between bands are smeared by 0.1 eV, and their lifetimes, which would smooth peaks and dips, are left out.", "A reflectance is a flat surface's at normal incidence, and the colour is that of its mirror reflection in daylight. They and ε are means over polarisations. The film is free-standing and has that mean ε, and the sunlight is AM1.5G. The sphere is far smaller than the wavelength, and a value for a range is a mean over photon energy.", "These are the figures of the magnetic order that is given, and can change much with that order. The plasma energy and colour can be far off if the moments are false.", "The lowest plasmon is taken as the first energy at which ε₁ rises through zero with an ε₂ under 2, or under 5 if that zero is sharp. The strongest peak of energy loss can lie far higher. Over 8 eV ε₁ often grazes zero, so the plasmon can be many eV wide, and another zero could have counted. Its energy hasn't been tested against measurement."], "caution": "The crystal's structure or ground state is in some doubt; see the notes after the results.", "structure": {"cell": {"a": 3.615, "c": 3.774}, "sites": [["Ti", "1a", 0, 0, 0], ["Ni", "2e", 0, 0.5, 0.5], ["Rh", "1c", 0.5, 0.5, 0]], "relaxed_in": "r²SCAN", "starting_structure": "a calculated one from the Alexandria database"}, "values": {"unscreened_plasma_energy_of_free_electrons_eV": 3.74, "least_unscreened_plasma_energy_over_polarisations_eV": 3.58, "polarisation_of_plasmon_and_onset": "along c", "lowest_plasmon_eV": 10.18, "interband_onset_eV": null, "reflectance_percent": {"450 nm": 69, "550 nm": 69, "633 nm": 67, "650 nm": 67}, "permittivity_at_633_nm": {"ε1": 14, "ε2": 57}, "interband_ε2": {"0.5 eV": 19, "0.75 eV": 24, "1 eV": 28, "1.25 eV": 33, "1.5 eV": 34, "2 eV": 56, "3 eV": 25, "5 eV": 7.6}, "colour_CIELAB": {"L*": 86, "a*": -1, "b*": 0, "C*": 1}, "sunlight_absorbed_by_an_opaque_piece_percent": 37, "daylight_through_a_10_nm_film_percent": 6, "width_of_hyperbolic_range_eV": 0.0, "absorption_of_a_small_sphere_in_water_um2_per_um3": {"400 to 700 nm": 6.7, "700 to 1350 nm": 2.0}, "mean_interband_ε2_from_800_to_2500_nm": 29}, "ground_state": {"method": "r²SCAN", "program": "dft", "energy_above_hull_meV_per_atom": 0, "magnetic_order": "ferromagnetic"}, "notes_on_the_results": {"notes": ["The free electrons' plasma energy is 3.74 eV (3.6 across c and 4.0 along c). The plasmon is given for light polarised along c, where the crystal conducts best. That polarisation's ε₁ first rises through zero at 0.50 eV, but with an ε₂ of 35 that is too damped to count as a plasmon. The lowest zero that is sharp, or has little loss, is the plasmon at 10.18 eV.", "Up to 8 eV, the mean ε₂ of the transitions between bands has a local peak of 57 at 2.0 eV. For light polarised along c, the ε₂ of the transitions between bands is already over 1 at 0.3 eV, the lowest energy that is looked at, so no onset is given. A clear window, in which it stays under 1 just above the plasmon, is looked for only where the plasmon lies under 5 eV.", "At 633 nm, by axis, ε is 21 + 63i across c and −0.68 + 44i along c.", "The absorption of a small sphere of it in water has no strong, clear peak between 0.5 and 5 eV, but rises to 63 μm² per μm³ by 5 eV. The sphere's plasmon needs ε₁ near −3.5 and a small ε₂.", "From 1.90 eV to 2.20 eV, ε₁ is negative for one polarisation and positive for another. But to count as hyperbolic it has to be larger in size than ε₂ in both, and no such range is 0.05 eV wide. Within that stretch it comes nearest at 2.19 eV, where ε is 1.2 + 62i across c and −0.61 + 39i along c.", "The remaining notes are on the crystal's structure and ground state.", "DFT often gives a metal weak moments that the real one lacks, so this one's may not be real."]}, "run_times": {"this_property": ["r²SCAN single point with independent-particle optics (4 atoms, 4,056 k-points, 2,028-point k-mesh for the optics, 70 bands, k·p interpolation between the k-points, spin-polarised): 1.9 min on 4 vCPUs (AMD EPYC)."]}}